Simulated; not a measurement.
{"series": "Mo adatoms on Cu(111), with a pseudomorphic cap beneath them", "what_changes": "the cap", "about": "These values are gathered from the members' own records, and the series may have further members that aren't given here. A pair of members is compared in the methods that have both. The methods disagree on it if two put it in opposite orders, each by more than any stated margin, and it's otherwise too close to tell if one is within that margin. Signs are counted likewise. A percentage is null where the mean size is within the margin. Agreement between methods doesn't show that they're right.", "quantities": [{"quantity": "barrier for hopping, in the easiest direction, in eV", "methods_and_checks": [{"for": ["none"], "about": "Plane-wave PAW in the DFT code. Sites and paths were searched on a learned potential that was corrected to each member's first method, and were converged in every semilocal one, while any hybrid's values are single points. A barrier for hopping is the highest saddle on the lowest route that was found from the adatom's lowest site to a copy of it, less that site's energy. On flat faces, mostly of metals, r²SCAN+rVV10's barriers have a median error of 26% against 87 measurements, which misses our mark of 20%."}, {"for": ["1 Co layer", "2 Co layers", "1 Zn layer", "2 Zn layers", "1 Rh layer", "1 Ir layer"], "about": "Plane-wave PAW in the DFT code. Sites and paths were searched on a learned potential that was corrected to each member's first method, and were converged in every semilocal one, while any hybrid's values are single points. A barrier for hopping is the highest saddle on the lowest route that was found from the adatom's lowest site to a copy of it, less that site's energy. On flat faces, mostly of metals, r²SCAN+rVV10's barriers have a median error of 26% against 87 measurements, which misses our mark of 20%. No strained, capped, alloyed or partly covered metal was among them."}], "members": [{"member": "none", "r²SCAN+rVV10": 0.021, "PBEsol": 0.021, "RPBE": 0.019}, {"member": "1 Co layer", "PBEsol": 0.362, "r²SCAN+rVV10": 0.333, "RPBE": 0.335}, {"member": "2 Co layers", "PBEsol": 0.423, "r²SCAN+rVV10": 0.259, "RPBE": 0.363}, {"member": "1 Zn layer", "note": "Its own record lists a doubt.", "r²SCAN+rVV10": 0.079, "PBEsol": 0.438, "RPBE": 0.474}, {"member": "2 Zn layers", "note": "Its own record lists a doubt, and the adatom is only metastable on the surface.", "r²SCAN+rVV10": 0.079, "PBEsol": 0.62, "RPBE": 0.517}, {"member": "1 Rh layer", "note": "Its own record lists a doubt.", "PBEsol": 0.3, "r²SCAN+rVV10": 0.297, "RPBE": 0.326}, {"member": "1 Ir layer", "note": "In r²SCAN+rVV10 its slab has a lower, reconstructed top layer, from which any adsorption energy counts.", "r²SCAN+rVV10": 0.431, "PBEsol": 0.543, "RPBE": 0.512}], "agreement": {"margin": 0.02, "all methods": {"on_each_member's_sign": {"agree": 6, "disagree": 0, "too_close_to_tell": 1}, "on_each_pair's_order": {"agree": 10, "disagree": 9, "too_close_to_tell": 2}}, "PBEsol against r²SCAN+rVV10": {"on_each_member's_sign": {"agree": 7, "disagree": 0}, "on_each_pair's_order": {"agree": 11, "disagree": 8, "too_close_to_tell": 2}, "mean_difference": 0.173, "mean_absolute_difference_as_percent_of_the_mean_size": 80.6, "mean_absolute_difference_in_changes_between_members_as_percent_of_their_mean_size": 126.3}, "RPBE against r²SCAN+rVV10": {"on_each_member's_sign": {"agree": 6, "disagree": 0, "too_close_to_tell": 1}, "on_each_pair's_order": {"agree": 10, "disagree": 8, "too_close_to_tell": 3}, "mean_difference": 0.15, "mean_absolute_difference_as_percent_of_the_mean_size": 70.1, "mean_absolute_difference_in_changes_between_members_as_percent_of_their_mean_size": 111.5}}}, {"quantity": "adsorption energy, in eV", "methods_and_checks": ["Plane-wave PAW in the DFT code. Sites and paths were searched on a learned potential that was corrected to each member's first method, and were converged in every semilocal one, while any hybrid's values are single points. An adsorption energy is from the clean slab and the free atom, and is negative where the atom binds. Against 26 measured adsorption energies of metal atoms, nearly all on metals, r²SCAN+rVV10's median error is 26% (0.53 eV; always guessing the measured median gives 15%), and it binds too strongly in 21. That misses our mark of 10%."], "members": [{"member": "none", "r²SCAN+rVV10": -2.536, "PBEsol": -2.866, "RPBE": -2.032}, {"member": "1 Al layer", "note": "Its own record lists a doubt, and the adatom is only metastable on the surface. A rearranged structure has an adsorption energy of -5.87 eV in r²SCAN+rVV10.", "r²SCAN+rVV10": -3.567, "PBEsol": -4.827, "RPBE": -3.189}, {"member": "1 Co layer", "PBEsol": -5.833, "r²SCAN+rVV10": -4.114, "RPBE": -4.23}, {"member": "2 Co layers", "PBEsol": -5.034, "r²SCAN+rVV10": -3.348, "RPBE": -3.522}, {"member": "1 Zn layer", "note": "Its own record lists a doubt.", "r²SCAN+rVV10": -2.153, "PBEsol": -3.0, "RPBE": -2.299}, {"member": "2 Zn layers", "note": "Its own record lists a doubt, and the adatom is only metastable on the surface.", "r²SCAN+rVV10": -1.79, "PBEsol": -2.657, "RPBE": -1.813}, {"member": "1 Ru layer", "note": "Its own record lists a doubt, and the adatom is only metastable on the surface. A rearranged structure has an adsorption energy of -7.34 eV in PBEsol. In PBEsol and r²SCAN+rVV10 its slab has a lower, reconstructed top layer, from which any adsorption energy counts.", "PBEsol": -6.892, "r²SCAN+rVV10": -5.589, "RPBE": -5.597}, {"member": "2 Ru layers", "note": "Its own record lists a doubt. In PBEsol, r²SCAN+rVV10 and RPBE its slab has a lower, reconstructed top layer, from which any adsorption energy counts.", "PBEsol": -5.827, "r²SCAN+rVV10": -4.754, "RPBE": -4.35}, {"member": "1 Rh layer", "note": "Its own record lists a doubt.", "PBEsol": -5.332, "r²SCAN+rVV10": -4.071, "RPBE": -4.192}, {"member": "2 Rh layers", "note": "Its own record lists a doubt, and the adatom is only metastable on the surface.", "RPBE": -4.042}, {"member": "1 Pd layer", "note": "Its own record lists a doubt, and the adatom is only metastable on the surface. A rearranged structure has an adsorption energy of -4.71 eV in r²SCAN+rVV10.", "r²SCAN+rVV10": -3.192, "PBEsol": -3.719, "RPBE": -2.448}, {"member": "1 Ir layer", "note": "In r²SCAN+rVV10 its slab has a lower, reconstructed top layer, from which any adsorption energy counts.", "r²SCAN+rVV10": -4.737, "PBEsol": -5.859, "RPBE": -4.707}], "agreement": {"margin": 0.02, "all methods": {"on_each_member's_sign": {"agree": 11, "disagree": 0}, "on_each_pair's_order": {"agree": 51, "disagree": 2, "too_close_to_tell": 2}}, "r²SCAN+rVV10 against RPBE": {"on_each_member's_sign": {"agree": 11, "disagree": 0}, "on_each_pair's_order": {"agree": 52, "disagree": 2, "too_close_to_tell": 1}, "mean_difference": -0.134, "mean_absolute_difference_as_percent_of_the_mean_size": 6.9, "mean_absolute_difference_in_changes_between_members_as_percent_of_their_mean_size": 24.3}, "PBEsol against RPBE": {"on_each_member's_sign": {"agree": 11, "disagree": 0}, "on_each_pair's_order": {"agree": 54, "disagree": 0, "too_close_to_tell": 1}, "mean_difference": -1.22, "mean_absolute_difference_as_percent_of_the_mean_size": 35.1, "mean_absolute_difference_in_changes_between_members_as_percent_of_their_mean_size": 26.2}}}, {"quantity": "barrier for exchange with a surface atom, in eV", "methods_and_checks": ["Plane-wave PAW in the DFT code. Sites and paths were searched on a learned potential that was corrected to each member's first method, and were converged in every semilocal one, while any hybrid's values are single points. In an exchange the adatom takes a surface atom's place, and that atom becomes the adatom. On flat faces, mostly of metals, r²SCAN+rVV10's barriers have a median error of 26% against 87 measurements, which misses our mark of 20%. No strained, capped, alloyed or partly covered metal was among them."], "members": [{"member": "2 Ru layers", "note": "Its own record lists a doubt. In PBEsol, r²SCAN+rVV10 and RPBE its slab has a lower, reconstructed top layer, from which any adsorption energy counts.", "PBEsol": 1.431, "r²SCAN+rVV10": 1.203, "RPBE": 1.32}, {"member": "1 Ir layer", "note": "In r²SCAN+rVV10 its slab has a lower, reconstructed top layer, from which any adsorption energy counts.", "r²SCAN+rVV10": 0.705, "PBEsol": 1.132}], "agreement": {"margin": 0.02, "all methods": {"on_each_member's_sign": {"agree": 2, "disagree": 0}, "on_each_pair's_order": {"agree": 1, "disagree": 0}}, "r²SCAN+rVV10 against PBEsol": {"on_each_member's_sign": {"agree": 2, "disagree": 0}, "on_each_pair's_order": {"agree": 1, "disagree": 0}, "mean_difference": -0.327, "mean_absolute_difference_as_percent_of_the_mean_size": 25.6, "mean_absolute_difference_in_changes_between_members_as_percent_of_their_mean_size": 66.6}}}]}